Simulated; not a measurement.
{"formula": "Na6MgS4", "space_group": "P6_3mc", "property": "point defect", "of": {"defect": "Cl on S's site", "site": ["S", "6c", 0.1856, 0.8144, 0.6041]}, "method": {"name": "r²SCAN supercell at one k-point, searched from several starting structures in PBEsol, corrected for its size, and set against HSE06's band edges", "program": "VASP 6.6.1, with our DFT code for the band edges and the permittivity, and pydefect 0.10.1 for the correction"}, "notes": ["Charges from +1 to −1 were calculated, in a supercell of 66 atoms whose images lie 11.4 Å apart. There, at one mean-value k-point, away from Γ, VASP relaxed twelve defect structures with PBEsol, and then, with r²SCAN, the best at each charge that the defect held. A relaxation stops, often at its first step in the second functional, once it is predicted to gain under 4 meV more in the first or 8 meV in the second, and that gain is counted. One that runs out of steps may have up to 50 meV left. The size correction (after Kumagai and Oba) uses a static permittivity of 7.9. Of two sites it is on the one that is lowest at a charge of +1, by 0.00 eV in PBEsol. Its other charges were started only there, and on another site its levels may differ.", "Aligned by the mean electrostatic potential, HSE06's valence-band top lies 0.42 eV below r²SCAN's, and its conduction-band bottom 0.04 eV below r²SCAN's, whose gap is 3.18 eV with the supercell's settings. Unless it is said below, a deep level stays put while those edges move, so its depth changes by that edge's shift.", "The remaining notes are on the crystal's structure and ground state.", "The gap in r²SCAN is typically 20 to 30% too narrow, by our tests."], "caution": "Some of these results are doubtful; see the notes after them.", "values": {"host_band_gap_eV": 3.56, "stable_charges": [1, 0], "transition_levels": [{"charges": "+1/0", "above_valence_band_eV": 3.49, "below_conduction_band_eV": 0.07, "kind": "shallow donor"}], "formation_energy_with_fermi_level_at_valence_band_top_eV": {"+1": -2.09, "0": 1.4}, "formation_energy_with_fermi_level_in_mid_gap_eV": -0.31, "growth_for_these_energies": {"favours_the_defect": "most", "chemical_potentials_from_elements_at_0_K_eV": {"Cl": -4.02, "S": -3.47}, "in_equilibrium_with": ["elemental Mg", "solid NaCl from the Materials Project", "solid Na₂S from the Materials Project"]}}, "structure": {"cell": {"a": 9.001, "c": 6.933}, "sites": [["Na", "6c", 0.146, 0.854, 0], ["Na", "6c", 0.467, 0.533, 0.3301], ["Mg", "2b", "1/3", "2/3", 0.713], ["S", "2b", "1/3", "2/3", 0.0632], ["S", "6c", 0.1856, 0.8144, 0.6041]], "relaxed_in": "r²SCAN", "starting_structure": "a guess, made by putting other elements into another crystal's structure, and relaxing or resizing it with learned potentials"}, "ground_state": {"method": "r²SCAN", "program": "our DFT code", "energy_above_hull_meV_per_atom": 0, "magnetic_order": "none"}, "notes_on_the_results": {"notes": ["The level (+1/0) is shallow: no deeper state of its electron was found by a search that began in PBEsol, and a hydrogen-like model with a calculated band mass of 0.32 free-electron masses binds it by roughly 0.069 eV.", "At a charge of +1, it has 1 Mg at 2.52 Å and 5 Na at 2.82 to 3.12 Å, where S had 1 Mg at 2.42 Å and 5 Na at 2.74 to 2.91 Å.", "At a charge of −1 the extra electrons spread widely from each of the search's usual starting structures that settled in PBEsol, whose conduction band lies too low. So four distorted starting structures were relaxed again at a k-point where that band lies 0.65 eV higher. The lowest structure that kept those electrons localised was relaxed in r²SCAN at the usual k-point, and kept them there too.", "With the Fermi level at the valence-band top, the formation energy is 5.90 eV at a charge of −1. By these runs that charge is never stable, and in a larger cell the defect may not keep it.", "Cl₂ is taken as no richer than at 1000 K and 1 bar, and all else is at 0 K. With the Fermi level less than 2.09 eV above the valence-band top its energy is below zero, so it would form until it had pushed the Fermi level back.", "Only the nearest neighbours are listed, so longer bonds may be left out. HSE06 often makes so wide a gap too narrow, by a few tenths of an eV or, in the widest, by over 2 eV, so levels may lie further from one edge or both than is given, and one just inside the true gap may be missed. The edges' error also passes into the formation energies of charged states, and of those with a shallow or localised carrier."], "on_the_method": {"known_error": "Twenty donors' levels were 0.15 eV from measured ones on average, but the seven deeper than 0.1 eV were 0.4 off and the worst 1.4; formation energies were 0.5 eV off for Schottky and Frenkel pairs, nearly all in halides, and a like calculation of neutral oxygen vacancies was 0.8 eV off."}}, "run_times": {"this_property": ["Our DFT code, r²SCAN single point (22 atoms, 36 k-points): 21 s on 4 vCPUs (Intel Xeon).", "Our DFT code, HSE06 single point (22 atoms, 12 k-points): 41 s on 16 vCPUs (Intel Xeon).", "Our DFT code, r²SCAN single point with band energies (22 atoms, 80 k-points, bands at 4 k-points): 26 s on 4 vCPUs (Intel Xeon).", "Our DFT code, r²SCAN DFPT Γ-point phonons, permittivity and Born charges with their ground state (22 atoms, 36 k-points, further k-points of its own for the field's response): 86 s on 16 vCPUs (Intel Xeon).", "pydefect, finite-size charge corrections, 12 runs: 2 to 6 s each on 4 vCPUs, summing to 32 s.", "Its runs, timed or not, include those on the perfect crystal, and any on an element, but not those behind its hull of competing phases."]}}